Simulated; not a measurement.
{"formula": "Sb2Te3", "space_group": "R-3m", "property": "a dopant's or impurity's charge states, levels and formation energy", "of": {"defect": "O on Te's site", "site": ["Te", "6c", 0, 0, 0.2145]}, "series": ["Guests on Te's site in Sb2Te3 (R-3m)", "O on Te's site in different crystals"], "results": {"r²SCAN+rVV10": {"method": {"name": "r²SCAN+rVV10 supercell at one k-point, searched from several starting structures in PBEsol, corrected for its size, and set against HSE06's band edges, with the energies of the states that are stable or nearly so from a larger supercell of 95 atoms at four k-points", "program": "VASP 6.6.1 for the supercells and the alignment of the band edges, and our DFT code for the host's permittivities, gap in HSE06 and competing phases, with our own scripts for the search, the relaxations and the size correction", "known_error": "As it's run here, against 16 measured levels of s and p elements on a site (12 in Si or Ge), this method was 0.09 eV off on average, or 7% of the gap (34% at worst), where guessing mid-gap is 31% off. That passed our mark. It gave no value for 2 more. For impurities of all sorts it missed our pass mark in Ge, since it lacked over a fifth of the levels and it often mistook the change from one guest to another: 29 levels were 24% of the gap off on average, and mostly too high. The tests of the method as it's run here weren't blind: the calculation, and our rules for which values count, were refined after results on those cases had been seen, though nothing was fitted to them. Formation energies were checked only for 8 interstitial 3d metals in Si, and were 0.43 eV (16%) from measured ones on average, and mostly too low.", "formation_energies": "They are VASP's, all raised by 0.13 eV, which is our DFT code's difference from it on single points at a charge of 0, each with its own elements. That is because VASP's PAW files here are lighter."}, "values": {"host_band_gap_in_HSE06_eV": 0.43, "stable_charges": [0], "transition_levels": [], "formation_energy_with_fermi_level_at_valence_band_top_eV": {"0": 1.39}, "formation_energy_with_fermi_level_in_mid_gap_eV": 1.39, "growth_for_these_energies": {"favours_the_defect": "most", "chemical_potentials_from_elements_at_0_K_eV": {"O": -2.42, "Te": -0.22}, "in_equilibrium_with": ["solid Sb₂O₃ from the Materials Project"]}}, "bader_charges": {"method": "Bader's partition of r²SCAN+rVV10's density in our DFT code, on VASP's structures and spins, in units of e. They are usually much smaller than formal charges.", "by_the_cell's_charge": {"0": {"guest": -1.22, "atom_that_it_replaces": -0.35, "nearest_neighbours": [{"element": "Sb", "count": 2, "mean_charge": 1.03, "in_the_perfect_crystal": 0.59}]}}}, "second_code": {"method": "Our DFT code repeated the stable states in r²SCAN+rVV10 as single points on VASP's structures and spins, with its own PAW files and its own energies of the elements. It then searched each for a lower electronic state, with the spin free and the atoms held. The structures, the band edges, any change in a larger supercell and any hydrogen-like estimate are taken from the first calculation, so those aren't checked.", "formation_energy_from_the_elements_in_mid_gap": {"VASP_eV": -0.93, "dft_eV": -0.8, "difference_as_percent": 13.6}, "search_by_charge": {"0": "It found no state more than 0.05 eV lower."}}}, "HSE06": {"method": {"name": "HSE06 supercell at one k-point, with the atoms relaxed from where r²SCAN+rVV10 left them after a search in PBEsol, and corrected for its size, with r²SCAN+rVV10's changes of energy in a larger supercell of 95 atoms at four k-points", "program": "Our DFT code, after the semilocal runs in VASP 6.6.1, with our own scripts for the search, the relaxations and the size correction", "known_error": "As it's run here, against 18 measured levels of s and p elements on a site (13 in Si or Ge), this method was 0.08 eV off on average, or 9% of the gap (36% at worst), and mostly too high, where guessing mid-gap is 32% off. That passed our mark. For impurities of all sorts it missed our pass mark in Ge, since it lacked over a fifth of the levels and it often mistook the change from one guest to another: 30 levels were 24% of the gap off on average, and mostly too high. The tests of the method as it's run here weren't blind: the calculation, and our rules for which values count, were refined after results on those cases had been seen, though nothing was fitted to them."}, "values": {"host_band_gap_eV": 0.47, "stable_charges": [0], "transition_levels": []}}, "DD-RSH-CAM": {"method": {"name": "DD-RSH-CAM supercell at one k-point, with the atoms relaxed from where r²SCAN+rVV10 left them after a search in PBEsol, and corrected for its size, with r²SCAN+rVV10's changes of energy in a larger supercell of 95 atoms at four k-points", "program": "Our DFT code, after the semilocal runs in VASP 6.6.1, with our own scripts for the search, the relaxations and the size correction", "known_error": "As it's run here, against 16 measured levels of s and p elements on a site (13 in Si or Ge), this method was 0.10 eV off on average, or 10% of the gap (42% at worst), and mostly too high, where guessing mid-gap is 31% off. That passed our mark. It gave no value for 2 more. For impurities of all sorts it missed our pass mark in Ge, since it lacked over a fifth of the levels and it often mistook the change from one guest to another: 30 levels were 23% of the gap off on average, and mostly too high. The tests of the method as it's run here weren't blind: the calculation, and our rules for which values count, were refined after results on those cases had been seen, though nothing was fitted to them."}, "values": {"host_band_gap_eV": 0.28, "stable_charges": [0], "transition_levels": []}}}, "agreement": "The functionals r²SCAN+rVV10, HSE06 and DD-RSH-CAM agree that this defect stays neutral, with no donor or acceptor level. These results aren't independent: the hybrids start from r²SCAN+rVV10's structures and spins, or from each other's, and try no other charge, and r²SCAN+rVV10 takes HSE06's band edges.", "formation_energy_from_the_elements_in_mid_gap": {"about": "The guest comes from its element at 0 K, and any atom that it replaces returns to its own, so no compound limits their chemical potentials. The Fermi level is in the middle of HSE06's gap, and each method has its own lowest charge there. The elements have r²SCAN's structures and magnetic orders in each method, but for weak moments and moves worth under 0.05 eV, and any change that r²SCAN found in a larger supercell is added in each. Unless it's noted otherwise, the r²SCAN and rev-vdW-DF2 values are VASP's, shifted by our DFT code's difference from it on single points in r²SCAN. The HSE06 value comes from the same code and supercells as its levels, with no dispersion forces. The rev-vdW-DF2 value comes from single points in VASP on r²SCAN's structures and spins, at each charge within 0.5 eV of the lowest in r²SCAN. HSE06's and rev-vdW-DF2's formation energies haven't been checked against measurements.", "r²SCAN+rVV10": {"program": "VASP, shifted towards our DFT code", "charge": 0, "energy_eV": -0.8}, "HSE06": {"program": "our DFT code", "charge": 0, "energy_eV": -0.73, "by_charge_with_fermi_level_at_valence_band_top_eV": {"0": -0.73}}, "rev-vdW-DF2": {"program": "VASP, shifted towards our DFT code", "charge": 0, "energy_eV": -0.88}, "agreement": {"on_the_sign": "they agree", "spread_eV": 0.15, "spread_as_percent_of_the_mean_size": 19}}, "explaining_quantities": {"about": "These are for the first supercell, and the charges that came out stable, except those whose energy is only an estimate. Each functional relaxes from the last one's structure, and stops once it's predicted to gain under 8 meV more (16 in r²SCAN, after its first step), so distances may be a few hundredths of an Å off its own minimum, or still the last one's. One k-point can split bonds that should be equal, by as much as 6% for a soft centre in a narrow gap, and so a splitting of that size doesn't show a real distortion. A guest's move off its site may be false too. Orbitals are Kohn–Sham ones at the supercell's one k-point, which misses the band edges, and count from that functional's own valence-band top with no correction for the cell's charge, so they aren't transition levels. The nearest atoms needn't all be bonded.", "host_band_edges_on_r²SCAN+rVV10's_structure_with_the_mean_potentials_aligned": {"r²SCAN+rVV10": {"valence_band_top_eV": 0.0, "conduction_band_bottom_eV": 0.26}, "HSE06": {"valence_band_top_eV": -0.16, "conduction_band_bottom_eV": 0.27}}, "host_static_permittivity_in_r²SCAN_principal_values": [32.1, 232.4, 232.4], "r²SCAN+rVV10": {"moments_and_shares": "within VASP's atomic spheres", "nearest_atoms_of_the_replaced_atom_Å": {"Sb": [2.98, 3.01, 3.02]}, "by_charge": {"0": {"nearest_atoms_Å": {"Sb": [2.04, 2.04, 3.39]}, "guest_off_its_site_Å": 1.11, "largest_move_of_a_host_atom_Å": 0.41, "the_cell's_moment_μB": 0, "highest_filled_orbital": {"eV": -0.33, "percent_on_the_guest": 0}, "lowest_empty_orbital": {"eV": 0.29, "percent_on_the_guest": 1}}}}, "HSE06": {"moments_and_shares": "Hirshfeld's and Voronoi's, in our DFT code", "nearest_atoms_of_the_replaced_atom_Å": {"Sb": [2.97, 3.0, 3.0]}, "by_charge": {"0": {"nearest_atoms_Å": {"Sb": [2.01, 2.01], "Te": [3.45]}, "guest_off_its_site_Å": 1.12, "largest_move_of_a_host_atom_Å": 0.46, "the_cell's_moment_μB": 0, "highest_filled_orbital": {"eV": -0.33, "percent_on_the_guest": 0}, "lowest_empty_orbital": {"eV": 0.6, "percent_on_the_guest": 2}}}}, "DD-RSH-CAM": {"moments_and_shares": "Hirshfeld's and Voronoi's, in our DFT code", "nearest_atoms_of_the_replaced_atom_Å": {"Sb": [2.98, 3.0, 3.01]}, "by_charge": {"0": {"nearest_atoms_Å": {"Sb": [2.0, 2.0, 3.45]}, "guest_off_its_site_Å": 1.14, "largest_move_of_a_host_atom_Å": 0.44, "the_cell's_moment_μB": 0, "highest_filled_orbital": {"eV": -0.34, "percent_on_the_guest": 0}, "lowest_empty_orbital": {"eV": 0.4, "percent_on_the_guest": 2}}}}}, "structure": {"host": {"relaxed_in": "r²SCAN+rVV10", "relaxed_by": "our DFT code", "cell": {"a": 4.286, "c": 30.922}, "sites": [["Sb", "6c", 0, 0, 0.3973], ["Te", "3a", 0, 0, 0], ["Te", "6c", 0, 0, 0.2145]], "starting_structure": "a measured one from the Crystallography Open Database"}, "defect_in_r²SCAN+rVV10": {"supercell_vectors_Å": [[10.716, -3.712, 0.0], [-4.286, 2.475, -10.307], [0.0, 14.849, 0.0]], "the_16_nearest_atoms_from_the_guest_by_charge_Å": {"0": [["Sb", 1.42, -1.23, 0.79], ["Sb", -0.35, 1.86, 0.76], ["Sb", -2.83, -1.65, 0.88], ["Te", 1.7, 0.94, 2.91], ["Te", 1.68, 3.27, -0.93], ["Te", 3.77, -0.35, -0.89], ["Te", -2.64, 0.88, 2.8], ["Te", -0.55, -2.8, 2.78], ["Te", 1.62, 0.85, -3.8], ["Te", -2.59, 3.21, -0.92], ["Te", 1.54, -3.97, -0.92], ["Sb", 3.83, 2.14, 0.78], ["Te", -2.64, 0.83, -3.8], ["Sb", -0.53, -0.37, 4.8], ["Te", -0.53, -2.83, -3.94], ["Te", -2.68, -4.03, -0.91]]}}}, "notes": {"on all the methods": ["Charges from +2 to −2 were calculated, in a supercell of 50 atoms whose images lie 11.3 Å apart. There, at one mean-value k-point, away from Γ, VASP relaxed 57 defect structures with PBEsol, and then, with r²SCAN+rVV10, the best at each charge that the defect held. A relaxation stops, often at its first step in the second functional, once it is predicted to gain under 4 meV more in the first or 8 meV in the second (16 after its first step), and that gain is counted. One that runs out of steps may have up to 50 meV left. The size correction (after Kumagai and Oba) uses a static permittivity of 32 to over 200 by axis. Across a direct gap of only 0.29 eV that permittivity may be too large, and so the correction too small. It may also be unconverged. Of the structures in PBEsol, 12 began from random distortions on the reported site, at a charge of 0. Where PBEsol left other forms near the best there, the lowest few were relaxed in r²SCAN+rVV10 too. That stage found no clearly lower state that is counted. Each of two sites of Te had its own search through the charges. The numbers here are for the site Te2, on which the defect costs least in r²SCAN+rVV10, to within 0.1 eV, in mid-gap.", "The levels on the other site are only for information, and are from r²SCAN+rVV10's energies in the first supercell, counted from HSE06's valence-band top. On Te1 it costs 0.01 eV less in mid-gap, and has (0/−2) unsettled at 0.18 eV. So a lower state on another site may have been missed.", "An electron that might trap itself beside it wasn't sought.", "Only the nearest neighbours are listed, so longer bonds may be left out.", "An element's sites are numbered in the order in which the structure lists them.", "Every value leaves out spin–orbit coupling, which in r²SCAN+rVV10 narrows the host's gap by 0.16 eV (59%).", "The host was relaxed with its symmetry kept. On a coarser k-mesh that both codes took, VASP's gap with the supercell's PAW files differs from our DFT code's in HSE06 by −0.080 eV (−18.4%), and in DD-RSH-CAM by −0.078 eV (−27.9%). The conduction-band bottom is set by our DFT code's gap, so depths below it from VASP's cells would change by as much against VASP's own.", "DD-RSH-CAM's share of exact exchange comes from the electronic permittivity in r²SCAN, and wasn't made self-consistent. Fitted to the screening in the random-phase approximation on r²SCAN's bands, its inverse range is 1.18 Å⁻¹.", "Spin–orbit coupling closes the host's gap in r²SCAN, or nearly does, and may invert its bands, so that gap's change may understate how far the edges move.", "The search can still miss a lower structure. In 91 settled defects of a random sample, twelve further random starting structures at each charge that they held lowered the least energy at some Fermi level by over 0.1 eV in 11, in r²SCAN's first supercell. The median of those falls was 0.4 eV (17% of the gap), and the largest 1.9 eV. Counting unstable charges too, 27 of 424 states fell by over 0.1 eV. This record's values include no such further random structures.", "To scale any error here, 0.1 eV is 23% of this crystal's gap in HSE06. The tests and other runs of ours that the methods' notes cite mostly used earlier builds of the programs."], "on r²SCAN+rVV10": ["Aligned by the mean electrostatic potential, HSE06's valence-band top lies 0.16 eV below r²SCAN+rVV10's, and its conduction-band bottom 0.02 eV above r²SCAN+rVV10's, whose gap is 0.26 eV with the supercell's settings. Unless it is said below, a deep level stays put while those edges move, so its depth changes by that edge's shift.", "With r²SCAN+rVV10, VASP also relaxed the states that are stable or nearly so in a larger supercell, of 95 atoms whose images lie 14.9 Å apart, and corrected them likewise. That changed their energies by +0.01 eV at 0. In that cell they and the perfect crystal were last relaxed with four k-points in place of one, which by itself changed their energies by up to 0.08 eV. The results include those changes, while the structures are the first cell's. Any other charge takes the change of the nearest one that was repeated. Counting from the valence-band top, the first cell alone gave no level in the gap.", "The defect is neutral at every Fermi level, with no level in the gap.", "At a charge of 0, it has 2 Sb at 2.04 Å, where Te had 3 Sb at 3.00 Å (of which 1 Sb is now 3.39 Å away), and lies 1.1 Å off the site.", "With the Fermi level at the valence-band top, the formation energy is 2.83 eV at a charge of +2. By these runs that charge is never stable, and in a larger cell the defect may not keep it.", "O₂ is taken as no richer than at 1000 K and 1 bar, and all else is at 0 K.", "The chemical potentials rest on energies at 0 K in r²SCAN+rVV10, by our DFT code, of the elements, the host and any competing phases, each relaxed within its symmetry and searched for lower magnetic states in small cells. Those phases were picked from lists of known and predicted crystals by earlier calculations and learned potentials' estimates, so one may have been missed. Unmeasured cells that seem to be only the host with a little of the guest weren't counted.", "The formation energy depends only on the difference between the two chemical potentials, and other pairs may give the same."], "on HSE06": ["Our DFT code then relaxed the perfect cell and two of the defect's structures in HSE06, on the same lattice but without dispersion forces. The perfect cell's atoms moved by up to 0.03 Å, which gained 0.04 eV, and the defect's structures were given the same moves beforehand. The valence-band top and the gap of 0.47 eV are HSE06's by our DFT code for the crystal's own cell, whose atoms were relaxed likewise, but on a k-mesh and with its symmetry kept. That widened the gap by 0.04 eV.", "At each structure's end our DFT code searched for a lower electronic state, with the net spin free. The atoms were held in that search, so it can miss a state that is lower only once they have moved. For the states that count it found none more than 0.03 eV lower.", "With r²SCAN+rVV10, VASP also relaxed the states that are stable or nearly so in a larger supercell, of 95 atoms whose images lie 14.9 Å apart, and corrected them likewise. That changed their energies by +0.01 eV at 0. In that cell they and the perfect crystal were last relaxed with four k-points in place of one, which by itself changed their energies by up to 0.08 eV. HSE06 wasn't run in that cell, and its energies at those charges are given the same changes. Any other charge takes the change of the nearest one that was repeated.", "The defect is neutral at every Fermi level, with no level found in the gap. No positive state was found to be stable in the gap. No negative state was found to be stable in the gap.", "Counting from the valence-band top, the study from r²SCAN+rVV10's energies, in HSE06's gap of 0.43 eV on r²SCAN's structure, has no level in the gap.", "At a charge of 0, it has 2 Sb at 2.01 Å, where Te had 3 Sb at 2.99 Å (of which 1 Sb is now 3.51 Å away), and lies 1.1 Å off the site.", "The defect's own relaxation in HSE06 gained 0.05 eV at +2 and 0.05 eV at 0."], "on DD-RSH-CAM": ["Our DFT code then relaxed the perfect cell and two of the defect's structures in DD-RSH-CAM, on the same lattice but without dispersion forces. The perfect cell's atoms moved by up to 0.01 Å, which gained 0.00 eV, and the defect's structures were given the same moves beforehand. The valence-band top and the gap of 0.28 eV are DD-RSH-CAM's by our DFT code for the crystal's own cell, whose atoms were relaxed likewise, but on a k-mesh and with its symmetry kept. That hardly changed the gap. DD-RSH-CAM's share of exact exchange falls from 100% at short range to 3% at long range, which is the inverse of the crystal's electronic permittivity, and is half way between at 0.4 Å.", "At each structure's end our DFT code searched for a lower electronic state, with the net spin free. The atoms were held in that search, so it can miss a state that is lower only once they have moved. For the states that count it found none more than 0.03 eV lower.", "With r²SCAN+rVV10, VASP also relaxed the states that are stable or nearly so in a larger supercell, of 95 atoms whose images lie 14.9 Å apart, and corrected them likewise. That changed their energies by +0.01 eV at 0. In that cell they and the perfect crystal were last relaxed with four k-points in place of one, which by itself changed their energies by up to 0.08 eV. DD-RSH-CAM wasn't run in that cell, and its energies at those charges are given the same changes. Any other charge takes the change of the nearest one that was repeated.", "The defect is neutral at every Fermi level, with no level found in the gap. No positive state was found to be stable in the gap. No negative state was found to be stable in the gap.", "Counting from the valence-band top, the study from r²SCAN+rVV10's energies, in HSE06's gap of 0.4 eV, has no level in the gap.", "At a charge of 0, it has 2 Sb at 2.00 Å, where Te had 3 Sb at 3.00 Å (of which 1 Sb is now 3.45 Å away), and lies 1.1 Å off the site.", "The defect's own relaxation in DD-RSH-CAM gained 0.04 eV at +2 and 0.04 eV at 0."]}, "run_times": ["HSE06 single point, with a search for lower states, in our DFT code (50 atoms): 1,602 s on 8 vCPUs (Intel Xeon).", "HSE06 relaxation, with a search for lower states, in our DFT code, 3 runs (50 atoms): 738 to 1,635 s each on 8 vCPUs (Intel Xeon).", "HSE06 band edges of the host in our DFT code, 2 runs (5 atoms): 18 to 57 s each on 16 vCPUs (AMD EPYC, Intel Xeon).", "HSE06 relaxation of the host's own cell in our DFT code (5 atoms): 22 s on 8 vCPUs (Intel Xeon).", "DD-RSH-CAM single point, with a search for lower states, in our DFT code (50 atoms): 1,150 s on 8 vCPUs (Intel Xeon).", "DD-RSH-CAM relaxation, with a search for lower states, in our DFT code, 3 runs (50 atoms): 1,431 to 2,698 s each on 8 vCPUs (Intel Xeon).", "DD-RSH-CAM band edges of the host in our DFT code, 2 runs (5 atoms): 19 to 20 s each on 16 vCPUs (AMD EPYC, Intel Xeon).", "DD-RSH-CAM relaxation of the host's own cell in our DFT code (5 atoms): 43 s on 8 vCPUs (Intel Xeon).", "HSE06 single point of a reference in our DFT code, 2 runs (2 to 3 atoms): 10 to 43 s each on 8 vCPUs (AMD EPYC).", "r²SCAN+rVV10 single point, with a search for lower states, in our DFT code, 2 runs (50 atoms): 92 to 142 s each on 8 vCPUs (AMD EPYC, Intel Xeon).", "r²SCAN+rVV10 single point of a reference in our DFT code, 2 runs (2 to 3 atoms): 9 to 19 s each on 8 vCPUs (AMD EPYC)."]}